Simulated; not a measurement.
{"formula": "CuSnSbTe3", "space_group": "P2_1/m", "property": "Bader charges", "method": {"name": "r²SCAN+rVV10, with Bader's analysis of the density", "program": "our DFT code", "known_error": "In our tests on over 100 crystals, our DFT code's and VASP's mean charges of an element differed by 0.01 e in the median, and by about 0.3 e at most, in perchlorates, where our DFT code's match a calculation with all the electrons."}, "notes": ["Sites are numbered by element in the order of the structure's list, and are given only where an element's atoms differ by 0.05 e or more.", "A Bader charge is not an oxidation state: in a salt it's usually smaller, and in an alloy it also counts how the atoms share the space.", "Our own script averages the atoms' charges, and gives any maximum of the density on a bond between two like atoms of a non-metal or metalloid to those atoms.", "Electrons between the atoms, as in an electride, count as an atom's unless the density has a maximum there.", "The values leave out spin–orbit coupling.", "The remaining notes are on the crystal's structure and ground state.", "r²SCAN+rVV10 puts Cu's and Ag's filled d levels too high, so such a compound's gap is typically 0.6 to 1.1 eV too narrow, and can close."], "structure": {"cell": {"a": 8.983, "b": 4.278, "c": 9.496, "beta": 104.01}, "sites": [["Cu", "2e", 0.0713, 0.25, 0.025], ["Sn", "2e", 0.1652, 0.25, 0.6825], ["Sb", "2e", 0.6585, 0.25, 0.6641], ["Te", "2e", 0.0917, 0.25, 0.3549], ["Te", "2e", 0.5693, 0.25, 0.3154], ["Te", "2e", 0.7703, 0.25, 0.9824]], "relaxed_in": "r²SCAN+rVV10", "starting_structure": "a calculated one from the Alexandria database"}, "values": {"mean_charges_e": {"Cu": 0.17, "Sn": 0.65, "Sb": 0.58, "Te": -0.47}, "charges_of_unlike_sites_e": {"Te1": -0.56, "Te2": -0.46, "Te3": -0.38}, "mean_basin_volumes_Å3": {"Cu": 15.1, "Sn": 26.5, "Sb": 25.5, "Te": 36.6}}, "ground_state": {"method": "r²SCAN+rVV10", "program": "our DFT code", "energy_above_hull_meV_per_atom": 57, "magnetic_order": "none"}, "run_times": {"this_property": ["Our DFT code, r²SCAN+rVV10 single point with Bader charges (12 atoms, 252 k-points): 20 s on 16 vCPUs (AMD EPYC)."]}}